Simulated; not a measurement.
{"formula": "Ti4Ru5Sn", "space_group": "P4/mmm", "property": "Bader charges", "method": {"name": "r²SCAN, with Bader's analysis of the density", "program": "our DFT code", "known_error": "In our tests on over 100 crystals, our DFT code's and VASP's mean charges of an element differed by 0.01 e in the median, and by about 0.3 e at most, in perchlorates, where our DFT code's match a calculation with all the electrons."}, "notes": ["Sites are numbered by element in the order of the structure's list, and are given only where an element's atoms differ by 0.05 e or more.", "A Bader charge is not an oxidation state: in a salt it's usually smaller, and in an alloy it also counts how the atoms share the space.", "Our own script averages the atoms' charges, and gives any maximum of the density on a bond between two like atoms of a non-metal or metalloid to those atoms.", "Electrons between the atoms, as in an electride, count as an atom's unless the density has a maximum there.", "The values leave out spin–orbit coupling."], "values": {"mean_charges_e": {"Ti": 1.47, "Ru": -1.28, "Sn": 0.55}, "charges_of_unlike_sites_e": {"Ru1": -1.45, "Ru2": -1.41, "Ru3": -1.07}, "mean_basin_volumes_Å3": {"Ti": 9.1, "Ru": 19.2, "Sn": 15.2}}, "structure": {"cell": {"a": 3.093, "c": 15.459}, "sites": [["Ti", "2g", 0, 0, 0.0985], ["Ti", "2g", 0, 0, 0.2962], ["Ru", "1c", 0.5, 0.5, 0], ["Ru", "2h", 0.5, 0.5, 0.1971], ["Ru", "2h", 0.5, 0.5, 0.3926], ["Sn", "1b", 0, 0, 0.5]], "relaxed_in": "r²SCAN", "starting_structure": "a calculated one from the Alexandria database"}, "ground_state": {"method": "r²SCAN", "program": "our DFT code", "energy_above_hull_meV_per_atom": 56, "magnetic_order": "none"}, "run_times": {"this_property": ["Our DFT code, r²SCAN single point with Bader charges (10 atoms, 576 k-points): 26 s on 4 vCPUs (AMD EPYC)."]}}